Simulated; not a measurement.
{"material": "amorphous Al₃₃Si₃₁Hf₂₄Mg₁₂ oxide", "family": "amorphous high-κ oxides", "design": {"base": "Al", "second": "Si", "second_percent": 31, "third": "Mg", "third_percent": 12, "fourth": "Hf", "fourth_percent": 24, "nitrogen": 0}, "nominal_atomic_percent": {"Al": 12.15, "Hf": 8.84, "Mg": 4.42, "O": 63.17, "Si": 11.42}, "method": "One cell of this glass, which learned potentials quenched from the melt and DFT then relaxed. One cell's values scatter about the glass's. Springs kept the hot anions from pairing. So fast a quench leaves more disorder than a real glass has, and the composition may really crystallise or unmix. VASP then calculated the cells in r²SCAN+rVV10 at one k-point, without spin. A cell counts as relaxed if no force is over 0.15 eV/Å. A learned potential proposes how the ions follow a strain or a field, and directions in which it slides are pinned. That can leave one cell's modulus a fifth too high. The moduli are Voigt's averages, an upper bound. Neighbours are counted within 1.32 times the cation's usual distance to its three nearest anions, and their means are over the cations. The mean bond length averages each kind of bond's median. The formation energy is from the elements' crystals and molecules, whose runs had their own cutoff and k-meshes, with no correction. The electrons' responses are plain r²SCAN's. The spectrum is of independent electrons on a finer mesh, with the empty bands raised by HSE06's shift. Tauc's line is fitted where α is 30,000 to 200,000 per cm, and no gap is given where it ends well below the cells' lowest transitions. The index is at 633 nm, from ε∞ in a finite field, with that spectrum's dispersion.", "check_against_measurements": {"summary": "Against measurements on dense films and bulk glasses of oxides and oxynitrides, this method's mean error, and its root-mean-square error in a change, were: density 1% low and 5% (45 cases); Young's modulus 18% low and 21% (29 cases); index 1% high and 3% (34 cases); dielectric constant κ 3% low and 37% (76 cases); Tauc gap 13% low and 23% (31 cases, and 1 with no value). Over amorphous materials of all sorts, they were 1% high and 2% for 50 bond lengths, and 1% high and 13% for 53 coordination numbers. No formation energy or thermal conductivity was compared.", "properties": {"density": {"bar": "met", "least_change_taken_as_resolved": "12%"}, "Young's modulus": {"bar": "missed, with an error in a change of 21% (23% among films), against a bar of 11% and 64% for predicting no change", "least_change_taken_as_resolved": "26%"}, "refractive index": {"bar": "missed, with an error in a change of 4.1% among films, against a bar of 3.5% and 19% for predicting no change", "least_change_taken_as_resolved": "7%"}, "dielectric constant κ": {"bar": "missed, with an error in a change of 37% (45% among films), against a bar of 15% and 90% for predicting no change", "least_change_taken_as_resolved": "57%"}, "Tauc gap": {"bar": "missed, with an error in a change of 23%, against a bar of 9% and 39% for predicting no change", "least_change_taken_as_resolved": "26%"}, "mean bond length": {"bar": "missed, with an error in a change of 2.7% among films, against a bar of 2% and 22% for predicting no change", "least_change_taken_as_resolved": "4%"}, "mean coordination number": {"bar": "missed, with an error in a change of 13% (15% among films), against a bar of 10% and 69% for predicting no change", "least_change_taken_as_resolved": "17%"}}}, "atoms_in_the_cell": {"Al": 12, "Hf": 8, "Mg": 5, "O": 61, "Si": 11}, "density_g_per_cm3": 4.516, "youngs_modulus_gpa": 129.0, "mean_coordination": 4.778, "mean_bond_length_angstrom": 1.863, "formation_energy_ev_per_atom": -3.222, "static_dielectric_constant": 9.506, "refractive_index": 1.728, "tauc_gap_ev": 5.734, "bulk_modulus_gpa": 96.15, "shear_modulus_gpa": 50.533, "electronic_dielectric_constant": 2.93, "hse06_gap_between_levels_at_gamma_ev": 5.515, "failures": [], "structure_from_the_learned_potential": {"cubic_cell_side_angstrom": 10.543, "positions_angstrom": {"Al": [[0.448, 8.968, 6.53], [6.389, 6.774, 6.251], [9.236, 4.507, 3.164], [5.268, 8.599, 4.461], [5.215, 7.81, 1.577], [0.502, 0.593, 1.731], [0.214, 1.463, 6.078], [1.939, 10.275, 4.343], [6.294, 0.236, 2.693], [3.809, 4.722, 0.506], [6.627, 5.023, 0.875], [5.314, 6.94, 9.297]], "Hf": [[3.846, 9.12, 7.397], [1.908, 6.706, 8.726], [0.761, 3.198, 8.579], [8.559, 7.039, 8.7], [8.366, 1.904, 0.212], [4.213, 1.548, 8.571], [9.721, 5.051, 0.264], [6.589, 9.957, 9.89]], "Mg": [[3.215, 1.199, 2.119], [1.569, 7.225, 1.168], [4.012, 4.755, 3.643], [7.571, 7.102, 3.176], [9.265, 9.852, 3.871]], "O": [[8.315, 8.497, 10.19], [4.858, 2.704, 5.028], [9.042, 3.141, 4.126], [0.549, 10.473, 3.37], [5.689, 9.078, 2.698], [9.397, 3.294, 9.628], [3.098, 8.958, 4.227], [9.771, 9.288, 7.784], [2.34, 2.195, 8.534], [1.78, 4.861, 7.673], [7.239, 2.537, 5.843], [7.231, 0.271, 1.084], [0.157, 4.531, 2.191], [4.327, 6.805, 3.812], [0.572, 0.239, 9.544], [10.3, 9.66, 1.019], [0.349, 5.691, 5.72], [1.059, 3.842, 0.014], [5.224, 5.497, 10.236], [3.848, 0.633, 6.572], [1.56, 2.16, 2.072], [5.204, 4.081, 1.771], [10.369, 6.132, 9.004], [5.113, 1.499, 2.09], [9.705, 1.726, 1.501], [8.954, 6.005, 4.048], [3.971, 2.979, 10.468], [1.544, 8.318, 10.005], [10.041, 6.996, 0.965], [5.454, 1.155, 10.159], [3.848, 7.365, 8.479], [5.296, 2.904, 7.597], [8.374, 0.477, 9.243], [5.549, 8.314, 10.443], [2.728, 4.599, 5.065], [10.178, 1.513, 7.737], [3.046, 1.078, 4.102], [6.831, 7.722, 4.805], [6.786, 3.15, 0.291], [2.571, 5.893, 10.381], [6.572, 7.087, 8.064], [1.521, 7.062, 3.129], [7.931, 5.692, 9.984], [6.008, 5.008, 5.974], [5.405, 0.015, 4.559], [2.163, 10.53, 1.002], [7.662, 0.876, 3.59], [1.855, 8.195, 7.185], [2.774, 4.472, 1.999], [8.55, 6.582, 6.645], [5.492, 10.062, 8.218], [8.54, 8.595, 2.491], [10.069, 8.208, 5.236], [0.779, 3.115, 6.253], [3.08, 10.218, 9.062], [1.17, 10.493, 5.945], [6.369, 6.529, 1.816], [8.263, 4.651, 1.707], [3.456, 7.858, 1.708], [4.899, 8.045, 6.152], [9.312, 0.87, 5.337]], "Si": [[2.99, 7.581, 3.294], [1.42, 3.679, 1.627], [8.215, 1.91, 4.705], [9.831, 0.159, 8.585], [5.88, 3.4, 6.172], [5.326, 2.543, 0.797], [9.621, 6.622, 5.397], [1.855, 9.905, 10.079], [9.28, 8.461, 1.063], [1.513, 4.597, 6.023], [4.354, 1.135, 5.097]]}}, "structure_relaxed_by_dft": {"cubic_cell_side_angstrom": 10.511, "positions_angstrom": {"Al": [[0.437, 8.937, 6.504], [6.419, 6.765, 6.238], [9.201, 4.468, 3.153], [5.274, 8.581, 4.46], [5.188, 7.787, 1.579], [0.493, 0.608, 1.739], [0.225, 1.464, 6.051], [1.942, 10.247, 4.338], [6.284, 0.229, 2.677], [3.79, 4.712, 0.498], [6.617, 5.012, 0.843], [5.294, 6.931, 9.268]], "Hf": [[3.821, 9.093, 7.346], [1.9, 6.687, 8.696], [0.727, 3.21, 8.533], [8.537, 7.015, 8.674], [8.331, 1.897, 0.208], [4.169, 1.551, 8.549], [9.695, 5.027, 0.267], [6.559, 9.927, 9.846]], "Mg": [[3.209, 1.205, 2.097], [1.567, 7.2, 1.174], [4.036, 4.724, 3.613], [7.544, 7.07, 3.157], [9.237, 9.791, 3.879]], "O": [[8.288, 8.471, 10.156], [4.871, 2.708, 5.006], [9.021, 3.117, 4.138], [0.548, 10.438, 3.37], [5.673, 9.049, 2.694], [9.354, 3.282, 9.581], [3.095, 8.922, 4.256], [9.733, 9.246, 7.762], [2.302, 2.194, 8.516], [1.806, 4.85, 7.637], [7.232, 2.503, 5.873], [7.21, 0.272, 1.075], [0.152, 4.522, 2.19], [4.332, 6.777, 3.801], [0.56, 0.248, 9.509], [10.262, 9.652, 1.016], [0.358, 5.692, 5.719], [1.045, 3.832, 0.012], [5.202, 5.475, 10.186], [3.828, 0.657, 6.555], [1.553, 2.156, 2.078], [5.193, 4.069, 1.764], [10.332, 6.075, 8.961], [5.107, 1.495, 2.09], [9.674, 1.749, 1.502], [8.924, 5.97, 4.028], [3.94, 2.959, 10.445], [1.524, 8.29, 9.973], [10.014, 6.977, 0.952], [5.431, 1.145, 10.12], [3.83, 7.354, 8.454], [5.265, 2.914, 7.591], [8.337, 0.48, 9.202], [5.518, 8.293, 10.419], [2.736, 4.587, 5.024], [10.14, 1.516, 7.697], [3.048, 1.077, 4.08], [6.848, 7.725, 4.793], [6.758, 3.151, 0.265], [2.555, 5.88, 10.363], [6.564, 7.084, 8.051], [1.502, 7.039, 3.14], [7.898, 5.676, 9.97], [6.031, 4.999, 5.961], [5.397, 0.009, 4.562], [2.155, 10.506, 0.996], [7.636, 0.862, 3.591], [1.833, 8.151, 7.156], [2.77, 4.465, 1.998], [8.513, 6.56, 6.614], [5.469, 10.011, 8.177], [8.507, 8.566, 2.483], [10.025, 8.19, 5.206], [0.78, 3.115, 6.212], [3.063, 10.184, 9.017], [1.182, 10.461, 5.942], [6.347, 6.508, 1.798], [8.228, 4.619, 1.702], [3.431, 7.846, 1.72], [4.909, 8.0, 6.141], [9.29, 0.833, 5.334]], "Si": [[2.979, 7.548, 3.311], [1.416, 3.672, 1.622], [8.192, 1.882, 4.716], [9.791, 0.162, 8.546], [5.881, 3.396, 6.174], [5.312, 2.536, 0.794], [9.59, 6.6, 5.368], [1.839, 9.878, 10.043], [9.25, 8.443, 1.055], [1.528, 4.591, 5.996], [4.353, 1.143, 5.08]]}}, "run_times": ["melt and quench on the learned potential PET-MAD-S 1.6 (with VASP's single points, to correct its pressure), 6 runs (97 to 103 atoms): 6,711 to 7,433 s each on 4 vCPUs (AMD EPYC).", "r²SCAN+rVV10 relaxation in VASP, 6 runs (97 to 103 atoms): 291 to 388 s each on 16 vCPUs (AMD EPYC, Intel Xeon).", "r²SCAN response to a field in VASP, 4 runs (97 to 103 atoms): 648 to 1,902 s each on 16 vCPUs (AMD EPYC, Intel Xeon).", "r²SCAN+rVV10 force constants in VASP, 4 runs (97 to 103 atoms): 451 to 1,035 s each on 16 vCPUs (AMD EPYC).", "r²SCAN+rVV10 elastic constants in VASP, 6 runs (97 to 103 atoms): 609 to 1,077 s each on 16 vCPUs (AMD EPYC, Intel Xeon).", "HSE06 levels in VASP, 4 runs (97 to 103 atoms): 124 to 182 s each on 16 vCPUs (AMD EPYC, Intel Xeon).", "r²SCAN optical spectrum in VASP, 4 runs (97 to 103 atoms): 557 to 705 s each on 16 vCPUs (AMD EPYC)."]}